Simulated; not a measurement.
{"formula": "LiAlSiO4·H2O", "space_group": "Pna2_1", "property": "Seebeck coefficient against doping and temperature", "of": {"carriers": "electrons"}, "method": {"name": "Boltzmann equation at a constant relaxation time, on r²SCAN's bands with spin–orbit coupling", "program": "The DFT code and BoltzTraP2 26.3.1", "known_error": "In our only tests with gaps over 1 eV in r²SCAN, on three oxides and TiCoSb, whose gaps reach 2.2 eV, it fell short of all 14 measured coefficients, typically by a third. Our checks add no k-points between the lines that a note describes, so a value can occasionally be off by several times what they show, above all where many bands cross near an edge, as in a supercell."}, "notes": ["Each mass is that of one parabolic band with as many electrons and the same conductivity or Seebeck coefficient.", "The values without an axis are for grains of all orientations side by side.", "While one sign of carrier conducts, the coefficient depends on how the relaxation time changes with energy, and not on its length. The second set of values has scattering in proportion to the density of states, which in doped crystals missed measurements by more, nearly always falling short, and sometimes had the wrong sign.", "The highest power factor is sought among the dopings of 10¹⁷ to 10²¹ per cm³ that give the coefficient the carriers' own sign, and leave the Fermi level within 0.5 eV of the gap.", "Doping only moves the Fermi level in the static crystal's bands, which is crude at 10²¹ per cm³. Phonon drag and polarons are left out, and whether the crystal can be so doped or so heated isn't calculated.", "The remaining notes are on the crystal's structure and ground state.", "The gap in r²SCAN is typically 20 to 30% too narrow, by our tests."], "structure": {"cell": {"a": 10.466, "b": 8.123, "c": 4.961}, "sites": [["Li", "4a", 0.1908, 0.1859, 0], ["Al", "4a", 0.1548, 0.5853, 0.0062], ["H", "4a", 0.0188, 0.9529, 0.6235], ["H", "4a", 0.0254, 0.8307, 0.3738], ["Si", "4a", 0.1441, 0.3752, 0.5073], ["O", "4a", 0.0234, 0.0816, -0.0418], ["O", "4a", 0.0041, 0.6662, 0.0691], ["O", "4a", 0.1725, 0.399, 0.1866], ["O", "4a", 0.1839, 0.5449, 0.6639], ["O", "4a", 0.2306, 0.2247, 0.6223]], "relaxed_in": "r²SCAN", "starting_structure": "a calculated one from the Materials Project"}, "values": {"net_doping_per_cm3": [1e+18, 1e+19, 1e+20, 1e+21], "seebeck_coefficient_microvolt_per_K": {"300 K": [-408, -217, -70, null], "600 K": [-498, -302, -127, null], "900 K": [-551, -354, -169, null]}, "seebeck_coefficient_with_scattering_by_density_of_states_microvolt_per_K": {"300 K": [-364, -176, -47, null], "600 K": [-452, -258, -92, null], "900 K": [-503, -307, -128, null]}, "seebeck_coefficient_by_axis_microvolt_per_K": {"a": {"300 K": [null, null, -70, null], "600 K": [-498, -302, -127, null], "900 K": [-551, -354, -170, null]}, "b": {"300 K": [-408, -217, -71, null], "600 K": [-498, -302, -127, null], "900 K": [-551, -354, -169, null]}, "c": {"300 K": [-408, -216, -70, null], "600 K": [-498, -302, -127, null], "900 K": [-551, -354, -170, null]}}, "conductivity_over_relaxation_time_1e18_per_ohm_m_s": {"300 K": [0.054, 0.54, 5.2, null], "600 K": [0.053, 0.53, 5.2, null], "900 K": [0.052, 0.52, 5.1, null]}, "conductivity_over_relaxation_time_by_axis_1e18_per_ohm_m_s": {"a": {"300 K": [null, null, 5.2, null], "600 K": [0.053, 0.53, 5.1, null], "900 K": [0.052, 0.52, 5.1, null]}, "b": {"300 K": [0.054, 0.54, 5.2, null], "600 K": [0.053, 0.53, 5.2, null], "900 K": [0.052, 0.52, 5.1, null]}, "c": {"300 K": [0.055, 0.54, 5.3, null], "600 K": [0.053, 0.53, 5.2, null], "900 K": [0.052, 0.52, 5.1, null]}}, "fermi_level_above_the_conduction_band_bottom_eV": {"300 K": [-0.06, 0.01, 0.15, null], "600 K": [-0.17, -0.04, 0.13, null], "900 K": [-0.3, -0.12, 0.11, null]}, "conductivity_mass_in_electron_masses": {"300 K": [0.52, 0.52, 0.54, null], "600 K": [0.53, 0.53, 0.54, null], "900 K": [0.54, 0.54, 0.55, null]}, "seebeck_mass_in_electron_masses": {"300 K": [0.51, 0.51, 0.52, null], "600 K": [0.52, 0.52, 0.52, null], "900 K": [0.52, 0.52, 0.52, null]}, "highest_power_factor_over_relaxation_time_1e10_W_per_m_K2_s": {"300 K": 3.0, "600 K": 8.4, "900 K": 15}, "doping_at_that_power_factor_per_cm3": {"300 K": 3e+19, "600 K": 9e+19, "900 K": 2e+20}, "seebeck_coefficient_at_that_power_factor_microvolt_per_K": {"300 K": -128, "600 K": -132, "900 K": -135}, "gap_of_these_bands_eV": 5.54}, "ground_state": {"method": "r²SCAN", "program": "dft", "energy_above_hull_meV_per_atom": 5, "magnetic_order": "none"}, "notes_on_the_results": {"notes": ["The bands have a gap of 5.54 eV, against a gap of 5.54 eV without spin–orbit coupling.", "Within 0.3 eV of their bottom, the conduction bands have minima at Γ (one valley).", "The sums count the calculated bands' states within 1.2 eV of the band edges, with BoltzTraP2's limit on the Fermi function's argument (fd._FD_XMAX) set to 60. For the second set, our script finds the mean squared velocity at each energy in bins of 0.005 meV, on up to eight randomly shifted k-meshes.", "BoltzTraP2 interpolated the bands from 317 k-points that symmetry leaves distinct, and misses further points near the edges by about 1 meV. The crystal's lattice planes lie up to 10.5 Å apart, so each k-point near a band edge was put on a line of 12 across the zone, at right angles to those planes. As a check, the sums were repeated with lines of half as many, and with a Fourier series that is smoother from one line to the next, each time with other random shifts. That changes the given tables of Seebeck coefficients and conductivities by 5% or less, with a coefficient's size taken as at least 86 μV/K and at most 500. Any that it changes by over 5%, or doesn't give, is null, as is an axis's coefficient wherever its conductivity is. So is any mass or power factor that rests on one, or itself changes by over 10%, or whose best doping isn't settled.", "A Seebeck coefficient is also null where the Fermi level would lie over 0.5 eV beyond the gap, which wasn't calculated."]}, "run_times": {"this_property": ["r²SCAN+SOC single point with band energies, 3 runs (40 atoms, 24 k-points): from 37 s (bands at 26 k-points) to 2.3 min (bands at 97 k-points) on 16 vCPUs (Intel Xeon), summing to 3.5 min.", "r²SCAN+SOC single point with band energies (40 atoms, 24 k-points, bands at 213 k-points): 8.8 min on 16 vCPUs (Intel Xeon).", "BoltzTraP2, band interpolation and Boltzmann transport, 3 runs (40 atoms, 32 bands): from 29 s to 39 s (both of those: 317 irreducible k-points) on 4 vCPUs (AMD EPYC), summing to 1.8 min.", "BoltzTraP2, band interpolation and search for valleys (40 atoms, 32 bands, 110 irreducible k-points): 3 s on 4 vCPUs (Intel Xeon).", "Together these used 3.4 vCPU-hours."]}}